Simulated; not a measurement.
{"formula": "Sr2PdAgP2", "space_group": "P-6m2", "property": "orbital make-up of the electronic states", "method": {"name": "r²SCAN, with Löwdin's projections of the states", "program": "our DFT code", "known_error": "In our tests on 61 crystals, our DFT code and VASP agreed within 0.05 eV on a centre and 1 point on a share nine times in ten, but another choice of orbitals often changes a share by 10 to 60% of itself, and typically moves a centre by 0.1 eV, or by 0.3 for an early metal's d and 0.7 for a metal's p."}, "notes": ["Our DFT code projects the states on free atoms' orbitals, made orthogonal by Löwdin's method, and our own script averages over energy, so counts and shares are approximate.", "A shell's centre is the mean energy of the middle 80% of its filled states, over all its element's atoms, and its marks are the means around their 10% and 90% points. Its count includes its share of the bonds, so a formally empty shell has one too.", "Energies are from the Fermi level, and states are counted down to −12 eV, or −17 for P 3p. A shell may have gaps between its marks, so its centre is a mean and needn't be a level. Weight in a distant band can pull a mark far out, and the centre too.", "Densities of states are of both spins, and are converged to about 5%, except beside narrow peaks and in dips. Those at the Fermi level are averaged over about 0.1 eV, so beside a steep edge they take in its tail.", "The rest of the states lies in shells that aren't named, such as most elements' outer s, or in no orbital, as between the atoms. Most metals' empty p shells aren't projected on, so their neighbours' counts and shares take in part of that weight.", "The empty d shell of Sr is projected on for the shares, and not for the counts.", "The d shell of Sr is wide enough to take in part of the neighbours' states, so its weight at the Fermi level can be too high."], "values": {"filled_shells": {"Pd 4d": {"electrons_per_atom": 9.4, "centre_eV": -2.88, "lower_mark_eV": -4.4, "upper_mark_eV": -1.2}, "Ag 4d": {"electrons_per_atom": 9.8, "centre_eV": -5.15, "lower_mark_eV": -5.8, "upper_mark_eV": -3.7}, "P 3p": {"electrons_per_atom": 4.4, "centre_eV": -2.43, "lower_mark_eV": -5.1, "upper_mark_eV": -0.6}}, "states_at_the_fermi_level_per_eV_per_atom": 0.2, "mean_states_per_eV_per_atom_in_ranges_from_the_fermi_level": {"−1.5 to 0 eV": 0.64, "−0.3 to 0 eV": 0.25, "0 to 0.3 eV": 0.19, "0 to 1.5 eV": 0.15}, "shares_at_the_fermi_level_percent": {"P 3p": 49, "Pd 4d": 19, "Sr 4d": 16, "Ag 4d": 7, "the rest": 9}, "states_at_the_fermi_level_per_eV_per_atom_of_its_element": {"Sr 4d": 0.096, "Pd 4d": 0.23, "Ag 4d": 0.079, "P 3p": 0.3}}, "structure": {"cell": {"a": 4.255, "c": 8.682}, "sites": [["Sr", "2g", 0, 0, 0.2427], ["Pd", "1c", "1/3", "2/3", 0], ["Ag", "1f", "2/3", "1/3", 0.5], ["P", "1d", "1/3", "2/3", 0.5], ["P", "1e", "2/3", "1/3", 0]], "relaxed_in": "r²SCAN", "starting_structure": "a calculated one from the Open Quantum Materials Database"}, "ground_state": {"method": "r²SCAN", "program": "our DFT code", "energy_above_hull_meV_per_atom": 8, "magnetic_order": "none"}, "notes_on_the_results": {"notes": ["Within 1.5 eV of the Fermi level the density of states, per eV and atom and averaged over about 0.1 eV, is highest (0.84) at −1.05 eV. It stays above half of that from −2.93 to −0.28 eV, which reaches beyond those 1.5 eV. Within 1.5 eV of the Fermi level it is lowest (0.068) at +1.05 eV."]}, "run_times": {"this_property": ["Our DFT code, r²SCAN single point with density of states, 2 runs (6 atoms, 400 k-points, 2,592-point k-mesh for the density of states): 41 s each on 4 vCPUs (AMD EPYC).", "Of these, the runs added for the analysis of the shells (methods run: r²SCAN) used 2.7 vCPU-minutes.", "Of these, the runs added for the analysis of the Fermi level (methods run: r²SCAN) used 2.7 vCPU-minutes.", "A calculation may also rest on runs that weren't added for it."]}}